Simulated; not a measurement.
{"film": "amorphous In–Ga–Zn oxide (In:Ga:Zn = 5:1:6)", "defect": "one added O", "series": "Added O atoms in amorphous In–Ga–Zn oxide (In:Ga:Zn = 5:1:6), from site to site", "method": "Plane-wave PAW DFT in our DFT code, at the one k-point (¼, ¼, ¼) and at the film's own fixed lattice. r²SCAN found the structures, with the middle of a smooth cutoff at 330 eV in the searches and then at 540 eV. HSE06, DD-PBE0 and HISS are single points at those structures, at 510 eV. DD-PBE0 has 1/ε∞ = 0.256 of exact exchange, by the film's calculated ε∞, and HISS is a double range-separated hybrid. An even number of electrons was relaxed without spin, and then tested for a lower magnetic state in r²SCAN, but in the hybrids only at a peroxide's saddles with a narrow gap. \"HSE06, relaxed\" is no single point, but has each structure converged again in HSE06. At each charge DFT relaxed starting structures about the site. Where a first round of those gave a form of the wanted sort, with an even number of electrons, a learned potential proposed more. The lowest form of that sort was taken, which needn't be the lowest in the cell. Where hops were searched, it then settled, step by step, into any lower minimum that it reaches with its charge kept, either over less than 0.2 eV or, if that minimum is no hop away, by a way no higher than its lowest hop. The film wasn't annealed about it. At −2 the added O is an oxide ion like the rest, and is taken to be the one that is left over when all O are matched to the perfect film's sites by the least movement. At 0 two O are bonded, as a peroxide. The first starts lay within about 3.5 Å of the chosen O, and were followed wherever they relaxed to. The charge −1, which has one hole within 4.2 Å of the added O, was searched from their forms. A single hole counts as trapped if two atoms have at least 0.45 of its spin in r²SCAN, by Hirshfeld's moments. r²SCAN tends to spread a hole, and to distort the film too little about it. It may find none where a hybrid would, and the hybrids' single points may bind one too weakly. That, or a missed form, would make the correlation energy U too low. So a hole was also relaxed in HSE06 directly, with the metals pushed back from one O near the defect, and the spin set there. It began from r²SCAN's lowest minimum, or from the form with no hole, and r²SCAN's starts may include its result. In \"HSE06, relaxed\", levels and comparisons between sites take the lower of the two forms, unless that hole went over 4.2 Å away. Where it's over 0.1 eV the lower, those comparisons leave out the other methods' values that involve this charge, as a film's means always do. They leave out those values in every method where HSE06's hole didn't stay at the defect, and r²SCAN's lies over 0.2 eV above one that spread or went elsewhere. A formation energy has the Fermi level at the same method's conduction edge, counts O from ½O₂ at rest, and has Kumagai and Oba's correction for a charge's images. A level (q/q′) is the Fermi level at which those charges' lowest forms tie. Unless they say otherwise, levels are counted from the same method's conduction edge in the perfect cell, with its atoms at rest, so a positive one is in the band. The valence edge is that cell's highest filled level, and a level under it means that the holes would rather be in the band. Two charges' forms may lie at different places, and what is calculated from both then includes the energy of that move. The edges are from a 2×2×2 mesh through Γ. Electrons that spread over more than a quarter of the atoms are the band's, and give no value. Atoms' charges and spins, lengths and harmonic wavenumbers are r²SCAN's, the last with all but the defect's own atoms held. A free energy adds the ideal gases, those atoms' modes and an O₂'s spin states, less the chosen O's three modes for each O of the film that those atoms include or replace, and no other change in the film's vibrations or edges. To see whether the glass itself had relaxed, each of r²SCAN's forms was undone and relaxed, which can miss a gain. A form one hop away wasn't, and may include one. It's the end of a hop that was recorded, and others may end lower. In, Ga and Zn count as bonded to O, F or N within 2.65, 2.35 and 2.5 Å, and to Cl within 0.35 more. Two anions are bonded within 2.1 Å, or 2.3 with Cl. A metal's count of O leaves out an added O₂. Its bond to O is broken or made if it passes that length by 0.15 Å on both sides. Coordinates are in Å from the middle of the defect's anions, or from the O that has most of a lone hole, as are a form's distances to the chosen site and to other forms. The film's change leaves out any atom that is added or taken out, with its bonds.", "film's_making": "The film is modelled by 7 cubic, periodic and stoichiometric cells of 162 atoms, with no surface and no hydrogen of their own. A learned potential cooled each from a melt, at 10 K/ps from 1,900 to 700 K, at no pressure. 1 more of this film's cells was dropped for beginning to crystallise. r²SCAN relaxed the cells to zero pressure, though a cube keeps a shear stress of about 1 GPa, and aged them: it put a vacancy (neutral, and +2) or a proton at each O, or a hydride beside each metal atom, relaxed, undid that and relaxed again, and kept any form that was over 0.04 eV lower with no O–O or metal–metal bond. A wider search can still find lower ones. A sputtered or ALD film isn't made so, and its structure may differ.", "known_errors": "At 30 sites of ten such defects in three compositions, r²SCAN's search was repeated with up to twice the starts and other random shakes. Of their 55 forms, 51 kept their energy within 0.05 eV. The other four differed by 0.3 to 0.5 eV (20 to 35% of r²SCAN's mean gap), two each way, so a search can miss a lower form. In cells four times as large, relaxed again in r²SCAN at the lower cutoff and with no new search, 55 formation energies moved by 0.13 eV, and 39 levels by 0.12 (root mean squares; both about 9% of that gap). Those of charged added O, of two holes and of two trapped electrons moved by up to 0.5. At the same structures, 16 r²SCAN levels differed in VASP by 0.04 eV, and 47 formation energies by 0.08 (root mean squares; 3 and 6% of that gap). From each method's conduction edge, 27 two-electron levels of added O, and of N, F or Cl in an O's place, lay on average 0.60 eV higher in r²SCAN than in the RPA with G₀W₀'s edge, and 0.42 higher in HSE06 (20 and 14% of G₀W₀'s gap). DD-PBE0's and HISS's differed from the RPA's by 2 and 4% of it (root mean squares).", "lab_check": "No energy or level of this defect in an amorphous film was compared with a measurement, so those and their trends with composition are unchecked. We found no sound measured energy of a peroxide of In, Ga or Zn. In crystals, the enthalpies of making Li₂O₂, SrO₂ and BaO₂ from their metals' oxides and O₂ were compared with measured ones, at 298 K and with r²SCAN's harmonic modes. HSE06's were too high by 0.29 eV for each added O (a root mean square; 49% of their size), which misses our bar of 0.2 eV, DD-PBE0's by 49%, HISS's by 41% and r²SCAN's by 27%. HSE06's changes between metals were off by 17% of the measured changes, within our bar of 50%. HSE06's gap of amorphous InGaZnO₄ is 21% under measured ones, and DD-PBE0's and HISS's are 8 to 9% over.", "cell": {"atoms": "In30 Ga6 Zn36 O90", "side_Å": 12.66, "film's_density_g/cm³": 6.14}, "site": "cell 1, site 149, an O that was chosen at random, apart from its cell's others, though its defect then led to a lower form of the cell", "cell's_gap_eV": {"HSE06": 2.01, "DD-PBE0": 2.76, "HISS": 2.91, "HSE06, relaxed": 2.07}, "calculated_static_permittivity_in_the_correction": 13.6, "charges": [{"charge": "0", "starting_structures": "42", "it_is": "a peroxide ion", "bonds": ["O–O at 1.487 Å"], "its_anions": [{"atom": "O", "its_metals_(and_how_many_O_each_has)": "In at 2.14 Å (6 O), In at 2.20 Å (5 O)", "Bader_charge_e": -0.7}, {"atom": "O", "its_metals_(and_how_many_O_each_has)": "In at 2.16 Å (5 O), Zn at 2.18 Å (5 O)", "Bader_charge_e": -0.68}], "from_the_chosen_site_Å": 3.25, "film's_change": {"furthest_move": "In by 0.93 Å", "move_over_0.5_Å": "1 In and 1 O", "bonds_broken": "2 In–O", "bonds_made": "1 In–O"}, "atoms_within_3.5_Å_xyz": "O -0.49 0.54 0.14; O 0.49 -0.54 -0.14; In -2.22 -0.30 -0.93; In -1.33 0.27 2.09; In 1.13 -0.40 -2.19; O -0.89 0.07 -2.62; Zn 2.40 -1.22 0.64; O 2.02 1.90 0.14; Zn 0.59 3.08 -0.22; O -2.86 -0.90 1.01; O 2.13 -2.03 -1.28; O -0.39 -1.56 2.78; O 0.44 1.38 2.96; O -0.74 -3.41 -0.02; O -1.08 3.13 -1.11", "its_own_atoms'_wavenumbers_cm⁻¹": [852, 473, 414, 376, 247, 216], "to_add_for_a_free_energy_eV": {"against": "0.2 bar of O₂"}}, {"charge": "−1", "starting_structures": "8", "its_anions": [{"atom": "O", "its_metals_(and_how_many_O_each_has)": "Zn at 1.98 Å (4 O), In at 2.18 Å (6 O), Zn at 2.39 Å (5 O)", "Bader_charge_e": -1.0, "spin": 0.49}], "atoms_with_at_least_0.1_of_the_hole's_spin": [{"atom": "O", "its_metals_(and_how_many_O_each_has)": "Zn at 1.98 Å (4 O), In at 2.18 Å (6 O), Zn at 2.39 Å (5 O)", "Bader_charge_e": -1.0, "spin": 0.49, "is_the_defect's_own_atom": true}, {"atom": "O", "its_metals_(and_how_many_O_each_has)": "Zn at 1.93 Å (4 O), Zn at 1.98 Å (5 O), In at 2.20 Å (6 O)", "Bader_charge_e": -1.05, "spin": 0.41, "from_the_first_Å": 2.34, "is_the_defect's_own_atom": false}], "from_the_chosen_site_Å": 5.04, "film's_change": {"furthest_move": "Zn by 0.85 Å", "move_over_0.5_Å": "1 Zn and 2 O", "bonds_broken": "1 In–O and 2 Zn–O", "bonds_made": "2 Zn–O"}, "of_which_the_images'_correction_in_r²SCAN_eV": 0.11, "the_hole_as_it_relaxed_in_HSE06_directly,_with_that_method's_lengths_and_spins": {"its_anions": [{"atom": "O", "its_metals_(and_how_many_O_each_has)": "Zn at 2.00 Å (4 O), In at 2.16 Å (6 O), Zn at 2.42 Å (5 O)", "spin": 0.55}], "atoms_with_at_least_0.1_of_the_hole's_spin": [{"atom": "O", "its_metals_(and_how_many_O_each_has)": "Zn at 2.00 Å (4 O), In at 2.16 Å (6 O), Zn at 2.42 Å (5 O)", "spin": 0.55, "is_the_defect's_own_atom": true}, {"atom": "O", "its_metals_(and_how_many_O_each_has)": "Zn at 1.94 Å (4 O), Zn at 1.97 Å (5 O), In at 2.19 Å (6 O)", "spin": 0.4, "from_the_first_Å": 2.28, "is_the_defect's_own_atom": false}], "from_the_chosen_site_Å": 5.08, "from_the_other_charges'_forms_Å": {"0": 5.7, "−2": 0.2}, "film's_change": {"furthest_move": "Zn by 0.82 Å", "move_over_0.5_Å": "1 Zn and 2 O", "bonds_broken": "1 In–O and 2 Zn–O", "bonds_made": "2 Zn–O"}}}, {"charge": "−2", "starting_structures": "39", "it_is": "an oxide ion", "its_anions": [{"atom": "O", "its_metals_(and_how_many_O_each_has)": "Zn at 1.97 Å (4 O), Zn at 2.13 Å (4 O), In at 2.21 Å (6 O), In at 2.56 Å (6 O)", "Bader_charge_e": -1.27}], "from_the_chosen_site_Å": 4.85, "film's_change": {"furthest_move": "O by 0.97 Å", "move_over_0.5_Å": "2 O and 1 Zn", "bonds_broken": "1 In–O and 2 Zn–O", "bonds_made": "1 Ga–O and 2 Zn–O"}, "its_own_atoms'_wavenumbers_cm⁻¹": [466, 348, 324], "highest_filled_Kohn–Sham_level,_where_it's_over_the_valence_edge_and_lies_at_the_defect,_from_the_conduction_edge_eV": {"HSE06": -1.63, "DD-PBE0": -2.38, "HISS": -2.54, "HSE06, relaxed": -1.69}, "of_which_the_images'_correction_in_r²SCAN_eV": 0.42, "to_add_for_a_free_energy_eV": {"against": "0.2 bar of O₂", "100 °C": 0.37}}], "between_the_charges'_forms_in_r²SCAN_Å": {"0 and −1": 5.6, "0 and −2": 5.5, "−1 and −2": 0.2}, "notes": ["Adding this defect and undoing it lowered the cell by 0.44 eV in r²SCAN, so the search began again from the lower cell, in which the chosen O may have moved, and all values are counted from that."], "note_on_the_runs": "A run of rough relaxations has up to four, with the time of all and the steps of the longest.", "run_times": ["rough r²SCAN relaxations of a search, in our DFT code, 133 runs (162 to 163 atoms): 61 to 3,038 s each on 4 vCPUs (AMD EPYC, Intel Xeon).", "relaxations with a learned potential, and not DFT, 8 runs (163 atoms): 3 to 9 s each on one shared H100.", "r²SCAN relaxation and single point, in our DFT code, 12 runs (162 to 163 atoms): 176 to 627 s each on 8 vCPUs (AMD EPYC, Intel Xeon).", "single points in HSE06, DD-PBE0, HISS, with the search for lower states, in our DFT code, 8 runs (162 to 163 atoms): 36 to 128 s each on one H100.", "HSE06 relaxation and single point, in our DFT code, 10 runs (162 to 163 atoms): 21 to 83 s each on one H100.", "r²SCAN force constants by finite differences, in our DFT code, 6 runs (162 to 163 atoms): 165 to 678 s each on 8 vCPUs (AMD EPYC, Intel Xeon).", "the molecule O₂ in each method, in our DFT code (2 atoms): 66 s on one H200.", "rough r²SCAN relaxations of a search, in our DFT code (162 atoms): 39 s on 8 vCPUs (AMD EPYC).", "single points in r²SCAN, HSE06, DD-PBE0, HISS, with the search for lower states, in our DFT code (162 atoms): 108 s on one H100.", "single points in HSE06, with the search for lower states, in our DFT code (162 atoms): 35 s on one H100.", "r²SCAN relaxation and single point, in our DFT code (162 atoms): 11 s on one H100."]}